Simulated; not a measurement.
{"conductor": "CuAl2 (θ phase)", "boundary": "(211) twin boundary", "disorientation_deg": 68, "guest": "Cu in place of Al", "series": ["The resistance that guests add to the (211) twin boundary of CuAl2 (θ phase)", "The resistance that Cu adds to conductors' grain boundaries"], "method": "Landauer transmission at zero bias between two semi-infinite perfect crystals, from plane-wave PAW DFT in our DFT code, in r²SCAN, PBEsol and LAK (the meta-GGA of Lebeda, Aschebrock and Kümmel), all on one structure. The junction's potential comes from a slab of 120 atoms, with about 15 Å or more of each crystal, k-points that span 38 Å or more, a Gaussian smearing of 0.1 eV and no search for lower electronic states. Each crystal's potential comes from a bulk run of its own. The plane waves fade out smoothly around 450 eV in r²SCAN, 360 eV in PBEsol and 570 eV in LAK. The conductance per area, G, is averaged over the electrons' energies at 300 K, with the atoms at rest, and is summed over 1,209 inequivalent k-points in r²SCAN, which the program refined. With G₁ and G₂ the perfect crystals' ballistic conductances, the specific resistance is 1/G − (1/G₁ + 1/G₂)/2, a formula that takes the arriving electrons' directions to be randomised. 1 fΩ m² is 10⁻¹⁵ Ω m². Those sizes and methods are of the cell with 2.71 guests per nm². The clean boundary has the same cutoffs, in its own repeat.", "structure_found_by": "The clean boundary is flat, ordered and at 0 K. 873 trials on interatomic potentials, ranked by the learned potential PET-MAD, proposed its forms, at the crystal's own composition. r²SCAN relaxed the best in a periodic bicrystal, whose boundaries are about 14 Å apart, and this is the lowest that ended soundly, or the simplest that ties with it. It was then set between two perfect crystals at r²SCAN's lattice, which were held at the offset of that bicrystal's grains, and r²SCAN relaxed the 19 Å between them again, in a slab with about 7 Å or more of each. At 1.36 guests per nm², a learned potential proposed the guest's sites, r²SCAN relaxed 8 of them, and the lowest sound one was taken. Each denser cell starts from that site in a smaller repeat, with no new search, so it needn't be the lowest form at its coverage, and whether it would form wasn't calculated. Every cell was relaxed as a bicrystal with guests at one of its two boundaries, whose grains could part and slide, and then between perfect crystals as the clean one was. The guests are an ordered array, and not a random one. The dilute guest had no moment over 0.1 μB, so no cell has spin.", "tests": "On 15 ordered grain boundaries in 11 conductors, 25 Å of each crystal in the slab changed the resistance by at most 0.5%. Relaxing a region about 10 Å thicker around each of those boundaries changed its resistance by at most 2%. As a second code, SIESTA with TBtrans repeated 200 of our smaller ordered boundaries in PBEsol, on the same structures and by the same formula. Of those, 95 had a guest, and 183 were drawn at random. It gave no result on 2 more. Our DFT code's whole resistance differed from SIESTA's by a median 1.3%, and by at most 20%. In seven null tests, in which the guest was the host's own atom in a shaken supercell, the resistance came within 1.5% of the clean boundary's, and our margin for a real change is twice that. Without the refined run, what the guests add in the main method moved by a median 0.2% of the clean boundary's resistance, and by at most 3%, in 51 cells of 19 cases. A null test at copper's coherent twin was then 3.6% off, so without that run the margin is 7% at a boundary that reflects under a tenth.", "lab_check": "We found no usable measurement of what a known amount of an impurity adds to a boundary's resistance. On elemental metals' clean boundaries this method missed its lab check, as in earlier studies, since real polycrystals resisted up to several times as much.", "doubts": ["Some of these results are doubtful; see the notes after them."], "the_dilute_site": {"about": "In r²SCAN, PBEsol and RPBE, on r²SCAN's structures, scaled to each method's lattice, at a fixed length and at 0 K. A negative energy favours the boundary over the guest's lowest such site in the bulk. In 20 tests, twice the area moved such an energy by about 0.04 eV on average (3 to 6% of the mean size), and by 0.2 eV at most. The lab check above isn't of these energies.", "sort": "in place of Al", "distance_from_the_boundary's_plane_A": 0.72, "segregation_energy_eV": {"r²SCAN": -0.49, "PBEsol": -0.46, "RPBE": -0.43}}, "by_coverage": [{"guests_per_nm2": 1.36, "guests'_spacing_along_their_rows_and_between_those_A": [8.4, 8.8], "doubts": ["Some of these results are doubtful; see the notes after them."], "results": {"r²SCAN": {"specific_resistance_fOhm_m2": 0.997, "conductance_per_fOhm_m2": 0.4883, "perfect_crystal's_ballistic_conductance_per_fOhm_m2": 0.951, "percent_of_channels_reflected": 48.7, "program's_estimate_of_the_k_sum's_error_in_the_conductance_percent": 0.8}, "PBEsol": {"specific_resistance_fOhm_m2": 0.951, "conductance_per_fOhm_m2": 0.5089, "perfect_crystal's_ballistic_conductance_per_fOhm_m2": 0.986, "percent_of_channels_reflected": 48.4, "program's_estimate_of_the_k_sum's_error_in_the_conductance_percent": 0.8}, "LAK": {"specific_resistance_fOhm_m2": 1.03, "conductance_per_fOhm_m2": 0.4751, "perfect_crystal's_ballistic_conductance_per_fOhm_m2": 0.932, "percent_of_channels_reflected": 49.0, "program's_estimate_of_the_k_sum's_error_in_the_conductance_percent": 0.8}}, "clean_boundary's_specific_resistance_fOhm_m2": {"r²SCAN": 0.914, "PBEsol": 0.867, "LAK": 0.948}, "added_resistance_fOhm_m2": {"r²SCAN": 0.083, "PBEsol": 0.084, "LAK": 0.084}, "added_as_percent_of_the_clean": {"r²SCAN": 9, "PBEsol": 10, "LAK": 9}, "agreement": "All 3 methods with a value have it raise the resistance, by 9% to 10%.", "in_r²SCAN": {"guest's_neighbours_within_1.25_times_its_shortest_bonds_A": {"Al": [2.44, 2.61, 2.62, 2.7, 2.89, 3.0, 3.06], "Cu": [2.47, 2.58, 2.75, 2.77]}, "widening_over_the_clean_boundary_A": -0.03, "grains'_slide_from_the_start_A": 0.09, "largest_change_in_a_distance_under_3.5_A_from_the_start_A": 0.05, "guest's_Bader_charge_e": -0.9}, "notes_on_the_results": {"doubts": ["In r²SCAN and PBEsol and LAK this cell or the clean one lacks the second, refined self-consistent run, so their difference is less sure."]}}, {"guests_per_nm2": 2.71, "guests'_spacing_along_their_rows_and_between_those_A": [4.9, 7.6], "doubts": ["Some of these results are doubtful; see the notes after them."], "results": {"r²SCAN": {"specific_resistance_fOhm_m2": 1.09, "conductance_per_fOhm_m2": 0.4667, "perfect_crystal's_ballistic_conductance_per_fOhm_m2": 0.952, "percent_of_channels_reflected": 51.0, "program's_estimate_of_the_k_sum's_error_in_the_conductance_percent": 0.7}, "PBEsol": {"specific_resistance_fOhm_m2": 1.05, "conductance_per_fOhm_m2": 0.4853, "perfect_crystal's_ballistic_conductance_per_fOhm_m2": 0.987, "percent_of_channels_reflected": 50.8, "program's_estimate_of_the_k_sum's_error_in_the_conductance_percent": 0.8}, "LAK": {"specific_resistance_fOhm_m2": 1.13, "conductance_per_fOhm_m2": 0.4548, "perfect_crystal's_ballistic_conductance_per_fOhm_m2": 0.933, "percent_of_channels_reflected": 51.2, "program's_estimate_of_the_k_sum's_error_in_the_conductance_percent": 0.7}}, "clean_boundary's_specific_resistance_fOhm_m2": {"r²SCAN": 0.914, "PBEsol": 0.867, "LAK": 0.948}, "added_resistance_fOhm_m2": {"r²SCAN": 0.178, "PBEsol": 0.181, "LAK": 0.179}, "added_as_percent_of_the_clean": {"r²SCAN": 19, "PBEsol": 21, "LAK": 19}, "agreement": "All 3 methods with a value have it raise the resistance, by 19% to 21%.", "in_r²SCAN": {"guest's_neighbours_within_1.25_times_its_shortest_bonds_A": {"Al": [2.44, 2.62, 2.64, 2.77, 2.86, 2.95], "Cu": [2.45, 2.62, 2.86, 2.87]}, "widening_over_the_clean_boundary_A": -0.08, "grains'_slide_from_the_start_A": 0.22, "largest_change_in_a_distance_under_3.5_A_from_the_start_A": 0.15, "guest's_Bader_charge_e": -0.88}, "notes_on_the_results": {"doubts": ["In r²SCAN and PBEsol and LAK this cell or the clean one lacks the second, refined self-consistent run, so their difference is less sure."]}}], "the_boundary": {"about": "In r²SCAN, for the clean boundary in the periodic bicrystal. A bond joins unlike atoms within 3.2 Å. An atom is disturbed if its neighbours lie, as a root mean square, over a tenth of the shortest bond from their places in either grain.", "lattice_constants_A": [6.001, 6.001, 4.8], "energy_J_m2": 0.283, "excess_volume_A3_per_A2": 0.0, "repeat's_area_A2": 36.9, "the_boundary's_plane_is": "no mirror or glide plane", "disturbed_atoms_per_nm2": 35.2, "net_bonds_missing_per_nm2": 2.7, "shortest_distances_A": {"bicrystal": {"Al–Al": 2.63, "Al–Cu": 2.45, "Cu–Cu": 2.38}, "bulk": {"Al–Al": 2.7, "Al–Cu": 2.56, "Cu–Cu": 2.4}}}, "structure_at_2.71_guests_per_nm2": {"guest's_place_among_the_atoms_between_counted_from_0": 22, "repeat_in_the_plane_A": [[7.6847, 0.0, 0.0], [0.8445, 4.8015, 0.0]], "lower_crystal": {"fills_the_heights_below_A": 4.837, "vectors_A": [[0.8445, 4.8015, 0.0], [-7.6847, 0.0, 0.0], [-3.8423, -1.8753, 2.3425]], "atoms_A": [["Cu", 8.49, 4.694, 6.594], ["Cu", 6.991, 6.157, 7.765], ["Al", 12.33, 5.294, 8.298], ["Al", 6.995, 3.681, 8.403], ["Al", 9.986, 3.15, 7.977], ["Al", 9.338, 5.825, 8.724]]}, "atoms_between_A": [["Cu", 2.315, 3.236, 5.419], ["Al", 5.311, 0.233, 5.632], ["Al", 7.656, 2.36, 5.946], ["Al", 2.318, 0.758, 6.069], ["Al", 4.665, 2.899, 6.377], ["Cu", 8.501, 4.687, 6.6], ["Cu", 6.162, 1.357, 7.762], ["Al", 2.32, 3.141, 7.976], ["Al", 3.815, 0.486, 8.311], ["Al", 6.995, 3.681, 8.39], ["Al", 0.833, 1.007, 8.717], ["Cu", 4.652, 2.811, 8.921], ["Cu", 3.183, 4.258, 10.122], ["Al", 6.161, 1.302, 10.3], ["Al", 0.858, 3.394, 10.604], ["Al", 3.195, 1.773, 10.816], ["Al", 5.499, 3.968, 11.056], ["Cu", 0.812, 0.905, 11.242], ["Cu", 7.044, 2.489, 12.326], ["Al", 3.131, 4.08, 12.689], ["Al", 4.793, 1.666, 13.074], ["Al", 8.07, 4.76, 13.174], ["Cu", 1.733, 1.924, 13.275], ["Cu", 5.527, 4.033, 13.608], ["Cu", 7.001, 2.441, 14.735], ["Al", 3.191, 0.651, 15.038], ["Al", 1.722, 3.289, 15.296], ["Al", 6.092, 0.1, 15.601], ["Al", 4.724, 2.798, 15.754], ["Cu", 0.816, 0.948, 15.8], ["Cu", 3.156, 4.29, 17.069], ["Al", 7.038, 2.485, 17.287], ["Al", 2.315, 1.963, 17.72], ["Al", 4.61, 0.381, 17.741], ["Al", 0.85, 4.649, 18.042], ["Cu", 4.684, 2.847, 18.284], ["Cu", 6.196, 1.383, 19.442], ["Al", 3.191, 4.386, 19.644], ["Al", 0.851, 2.234, 19.964], ["Al", 6.182, 3.849, 20.105], ["Al", 3.843, 1.709, 20.4], ["Cu", 0.849, 4.71, 20.597], ["Cu", 2.346, 3.245, 21.771], ["Al", 6.196, 1.451, 21.994], ["Al", 4.689, 4.116, 22.33], ["Al", 1.505, 0.917, 22.421], ["Al", 7.69, 3.584, 22.741], ["Cu", 3.85, 1.79, 22.959]], "upper_crystal": {"fills_the_heights_above_A": 23.54, "vectors_A": [[-0.8445, -4.8015, 0.0], [7.6847, 0.0, 0.0], [3.8423, 1.8753, 2.3425]], "atoms_A": [["Cu", 0.006, -0.09, 20.612], ["Cu", 1.505, -1.553, 21.783], ["Al", -3.834, -0.691, 22.317], ["Al", 1.501, 0.922, 22.421], ["Al", -1.49, 1.453, 21.996], ["Al", -0.842, -1.222, 22.742]]}}, "notes_on_the_results": {"doubts": ["Its disturbed atoms lie in separate layers, or spread over more than 9 Å, so it may include a fault beside the named boundary, and its values are those of the whole."]}, "run_times": ["r²SCAN relaxation between two leads, in our DFT code (84 atoms): 11 s on one H200.", "r²SCAN relaxation of a bicrystal and its third vector, in our DFT code, 2 runs (144 atoms): 108 to 177 s each on 32 vCPUs (AMD EPYC 9755, Intel Xeon).", "r²SCAN relaxation between two leads, in our DFT code, 2 runs (84 to 168 atoms): 58 to 113 s each on 32 vCPUs (Intel Xeon).", "r²SCAN transmission in our DFT code, 3 runs (120 to 240 atoms): 2,257 to 5,120 s each on 32 vCPUs (AMD EPYC 9755, Intel Xeon).", "PBEsol transmission in our DFT code, 3 runs (120 to 240 atoms): 2,275 to 4,190 s each on 32 vCPUs (Intel Xeon).", "LAK transmission in our DFT code, 3 runs (120 to 240 atoms): 1,526 to 19,746 s each on 32 vCPUs (AMD EPYC, Intel Xeon).", "r²SCAN relaxation of a bicrystal and its third vector, in our DFT code, 2 runs (72 atoms): 87 to 131 s each on 16 vCPUs (AMD EPYC 9755, Intel Xeon)."]}